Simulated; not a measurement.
{"formula": "In3CrS6", "space_group": "R3", "property": "infrared spectrum", "method": {"name": "r²SCAN, from the harmonic vibrations at Γ and the Born charges, with those charges from Berry phases, and with the electronic permittivity in PBEsol+U (U = 2.8 eV on Cr)", "program": "dft", "known_error": "In our tests of r²SCAN on 200 measured infrared and Raman lines of 41 crystals, half of the frequencies were within 1.6% and nine in ten within 7%, soft ones worst, but no intensity was compared with a measurement; none of those tests was on a magnet."}, "notes": ["By symmetry, the optical modes are 9A + 9E, seen in both Raman and infrared spectra.", "Only a few kinds of bond are examined in naming a mode's motion, so it may also stretch others.", "The magnetic order has less symmetry than the atoms, and the modes are averaged over its domains, so any splitting that it causes is left out.", "The lines are at their harmonic, transverse frequencies. Stability away from Γ wasn't calculated. Intensities are areas, averaged over directions and for a mole of the formula as it's written. A relative one has the largest as 100. Brackets give the direction of the field that is absorbed. Only the main shares of the kinetic energy are given.", "The remaining notes are on the crystal's structure and ground state.", "r²SCAN can choose the wrong magnetic order, or give one to a crystal that really has none."], "caution": "Some of these results are doubtful; see the notes after them.", "values": {"infrared_active_lines": 18, "strongest_line_cm-1": 287, "its_intensity_km_per_mol": 1866, "total_intensity_km_per_mol": 4812, "highest_polar_longitudinal_frequency_cm-1": 347, "lines": [{"frequency_cm-1": 71, "symmetry": "A (∥ c)", "relative_intensity": 1, "raman_active": true, "kinetic_energy": "In 90%"}, {"frequency_cm-1": 96, "symmetry": "E (⊥ c)", "relative_intensity": 0, "raman_active": true, "kinetic_energy": "In 93%"}, {"frequency_cm-1": 106, "symmetry": "A (∥ c)", "relative_intensity": 6, "raman_active": true, "kinetic_energy": "In 69%, S 16%"}, {"frequency_cm-1": 118, "symmetry": "E (⊥ c)", "relative_intensity": 6, "raman_active": true, "kinetic_energy": "In 80%"}, {"frequency_cm-1": 153, "symmetry": "A (∥ c)", "relative_intensity": 34, "raman_active": true, "kinetic_energy": "In 57%, S 42%"}, {"frequency_cm-1": 162, "symmetry": "E (⊥ c)", "relative_intensity": 10, "raman_active": true, "kinetic_energy": "S 78%"}, {"frequency_cm-1": 177, "symmetry": "E (⊥ c)", "relative_intensity": 25, "raman_active": true, "kinetic_energy": "S 70%, In 26%"}, {"frequency_cm-1": 215, "symmetry": "E (⊥ c)", "relative_intensity": 7, "raman_active": true, "kinetic_energy": "S 67%, Cr 21%"}, {"frequency_cm-1": 224, "symmetry": "A (∥ c)", "relative_intensity": 0, "raman_active": true, "kinetic_energy": "S 63%, Cr 24%"}, {"frequency_cm-1": 242, "symmetry": "A (∥ c)", "relative_intensity": 0, "raman_active": true, "kinetic_energy": "S 83%"}, {"frequency_cm-1": 244, "symmetry": "E (⊥ c)", "relative_intensity": 2, "raman_active": true, "kinetic_energy": "S 93%", "motion": "stretches In–S"}, {"frequency_cm-1": 274, "symmetry": "A (∥ c)", "relative_intensity": 42, "raman_active": true, "kinetic_energy": "S 76%, Cr 19%", "motion": "stretches In–S"}, {"frequency_cm-1": 287, "symmetry": "E (⊥ c)", "relative_intensity": 100, "raman_active": true, "kinetic_energy": "S 55%, Cr 41%", "motion": "stretches Cr–S and In–S"}, {"frequency_cm-1": 292, "symmetry": "A (∥ c)", "relative_intensity": 3, "raman_active": true, "kinetic_energy": "S 90%", "motion": "stretches In–S"}, {"frequency_cm-1": 297, "symmetry": "E (⊥ c)", "relative_intensity": 14, "raman_active": true, "kinetic_energy": "S 93%", "motion": "stretches In–S"}, {"frequency_cm-1": 318, "symmetry": "A (∥ c)", "relative_intensity": 4, "raman_active": true, "kinetic_energy": "S 89%"}, {"frequency_cm-1": 337, "symmetry": "A (∥ c)", "relative_intensity": 0, "raman_active": true, "kinetic_energy": "S 99%", "motion": "stretches In–S"}, {"frequency_cm-1": 346, "symmetry": "E (⊥ c)", "relative_intensity": 0, "raman_active": true, "kinetic_energy": "S 93%", "motion": "stretches In–S"}]}, "structure": {"cell": {"a": 6.464, "c": 17.321}, "sites": [["In", "3a", 0, 0, 0], ["In", "3a", 0, 0, 0.2067], ["In", "3a", 0, 0, 0.4897], ["Cr", "3a", 0, 0, 0.6961], ["S", "9b", 0.0362, 0.3405, 0.7677], ["S", "9b", 0.0456, 0.6694, 0.2717]], "relaxed_in": "r²SCAN", "starting_structure": "a calculated one from the Alexandria database"}, "ground_state": {"method": "r²SCAN", "program": "dft", "energy_above_hull_meV_per_atom": 40, "magnetic_order": "antiferromagnetic"}, "notes_on_the_results": {"notes": ["Those differ slightly, which adds to the error of any difference between the runs, and can by itself fail a check.", "HSE06 gave no electronic permittivity. The response to a field didn't converge with the k-points of our usual mesh, and no finer one was run. So PBEsol stood in for HSE06, with a U of 2.8 eV on Cr. In our tests PBEsol+U's value was 8 to 34% above HSE06's in seven magnets, and 81% in one with a narrow gap, so it doesn't compare well with another crystal's in HSE06.", "The Born charges, as means over directions and each element's atoms, are 3.85 for In, 2.53 for Cr and −2.35 for S. A line's dipole needn't follow from the mean Born charges, since their principal values run from −3.36 to −1.42 for S.", "The remaining notes are on the crystal's structure and ground state.", "Without a U, the gap in r²SCAN of a compound with moments on an open d shell can be several times too narrow."]}, "run_times": {"this_property": ["r²SCAN finite-difference Γ-point phonons with their ground state (20 atoms, 48 k-points, spin-polarised): 20 min on 16 vCPUs (Intel Xeon).", "r²SCAN single point with Berry-phase polarisation, 61 runs (20 atoms, 75 k-points, spin-polarised): 16 to 74 s each on 16 vCPUs, summing to 45 min.", "HSE06 single point (20 atoms, 12 k-points, spin-polarised): 54 s on 16 vCPUs (Intel Xeon).", "HSE06 DFPT permittivity and Born charges with their ground state (20 atoms, 12 k-points, spin-polarised): 39 min on 32 vCPUs (Intel Xeon).", "PBEsol+U single point (20 atoms, 24 k-points, spin-polarised): 31 s on 4 vCPUs (Intel Xeon).", "PBEsol+U single point (20 atoms, 108 k-points, spin-polarised): 22 s on 16 vCPUs (AMD EPYC).", "PBEsol+U single point with band energies, 4 runs (20 atoms, 108 k-points, spin-polarised): from 26 s (bands at 75 k-points) to 2.2 min (bands at 108 k-points) on 16 vCPUs, summing to 5.0 min.", "PBEsol+U DFPT permittivity and Born charges with their ground state (20 atoms, 12 k-points, spin-polarised): 2.3 min on 16 vCPUs (Intel Xeon).", "PBEsol+U DFPT permittivity and Born charges with their ground state (20 atoms, 75 k-points, further k-points of its own for the field's response, spin-polarised): 4.7 min on 16 vCPUs (Intel Xeon).", "Together these used 42 vCPU-hours."]}}